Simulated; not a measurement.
{"formula": "Ti4CrIr3", "space_group": "P4/mmm", "property": "Bader charges", "method": {"name": "r²SCAN, with Bader's analysis of the density", "program": "our DFT code", "known_error": "In our tests on over 100 crystals, our DFT code's and VASP's mean charges of an element differed by 0.01 e in the median, and by about 0.3 e at most, in perchlorates, where our DFT code's match a calculation with all the electrons."}, "notes": ["Sites are numbered by element in the order of the structure's list, and are given only where an element's atoms differ by 0.05 e or more.", "A Bader charge is not an oxidation state: in a salt it's usually smaller, and in an alloy it also counts how the atoms share the space.", "Our own script averages the atoms' charges, and gives any maximum of the density on a bond between two like atoms of a non-metal or metalloid to those atoms.", "Electrons between the atoms, as in an electride, count as an atom's unless the density has a maximum there.", "The values leave out spin–orbit coupling.", "The remaining notes are on the crystal's structure and ground state.", "r²SCAN puts the magnetic metals Cr, Fe and Co too low in energy beside many of their compounds, so one that has been made can seem unstable, most of all where that element is among its competing phases.", "r²SCAN can give a metal moments that are too large, or that the real one lacks, and can choose the wrong order."], "caution": "The crystal's structure or ground state is in some doubt; see the notes after the results.", "structure": {"cell": {"a": 3.094, "c": 12.198}, "sites": [["Ti", "2g", 0, 0, 0.1168], ["Ti", "2g", 0, 0, 0.3728], ["Cr", "1c", 0.5, 0.5, 0], ["Ir", "1d", 0.5, 0.5, 0.5], ["Ir", "2h", 0.5, 0.5, 0.2507]], "relaxed_in": "r²SCAN", "starting_structure": "a calculated one from the Alexandria database"}, "values": {"mean_charges_e": {"Ti": 1.4, "Cr": -0.75, "Ir": -1.61}, "charges_of_unlike_sites_e": {"Ti1": 1.23, "Ti2": 1.57, "Ir1": -1.55, "Ir2": -1.65}, "mean_basin_volumes_Å3": {"Ti": 9.3, "Cr": 15.8, "Ir": 21.2}}, "ground_state": {"method": "r²SCAN", "program": "our DFT code", "energy_above_hull_meV_per_atom": 76, "magnetic_order": "ferrimagnetic", "kind_of_order_is_decided_in_this_method": false}, "notes_on_the_results": {"notes": ["The remaining notes are on the crystal's structure and ground state.", "The magnetic order is undecided, since the lowest states are too close to rank with confidence."]}, "run_times": {"this_property": ["Our DFT code, r²SCAN single point with Bader charges (8 atoms, 726 k-points, spin-polarised): 85 s on 4 vCPUs (AMD EPYC)."]}}